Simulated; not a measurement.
{"formula": "SrNbO3", "space_group": "Pnma", "property": "optical response and colour of a metal", "method": {"name": "r²SCAN", "program": "dft", "known_error": "In our tests on 21 metals, its reflectance near 633 nm missed the measured one by 4 percentage points in the median, but by 19 to 28 in copper, TiN and AuAl₂, and in an earlier test by 38 in VN."}, "notes": ["The spectrum is that of independent particles, without local fields or spin–orbit coupling. The free electrons' damping isn't calculated, but taken as 0.1 eV. The transitions between bands are smeared by 0.1 eV, and their lifetimes, which would smooth peaks and dips, are left out.", "A reflectance is a flat surface's at normal incidence, and the colour is that of its mirror reflection in daylight. They and ε are means over polarisations. The film is free-standing and has that mean ε, and the sunlight is AM1.5G. The sphere is far smaller than the wavelength, and a value for a range is a mean over photon energy. The dip is the lowest clear local minimum from 390 to 750 nm, and its place is only rough.", "Correlation, which makes the electrons of a narrow d band heavier, is left out, so the real plasma energies are probably lower.", "The lowest plasmon is taken as the first energy at which ε₁ rises through zero with an ε₂ under 2, or under 5 if that zero is sharp. The strongest peak of energy loss can lie far higher."], "structure": {"cell": {"a": 5.694, "b": 8.063, "c": 5.699}, "sites": [["Sr", "4c", 0.0125, 0.25, 0.5008], ["Nb", "4a", 0, 0, 0], ["O", "4c", 0.4965, 0.25, 0.4665], ["O", "8d", 0.2257, 0.5171, 0.2744]], "relaxed_in": "r²SCAN", "starting_structure": "a measured one from the Crystallography Open Database"}, "values": {"unscreened_plasma_energy_of_free_electrons_eV": 4.65, "polarisation_of_plasmon_and_onset": "none, as they are those of the mean ε", "lowest_plasmon_eV": 2.22, "interband_onset_eV": null, "width_of_clear_window_above_plasmon_eV": 2.72, "reflectance_percent": {"450 nm": 3, "550 nm": 18, "633 nm": 76, "650 nm": 79}, "permittivity_at_633_nm": {"ε1": -1.4, "ε2": 0.39}, "dip_in_reflectance": {"wavelength_nm": 500, "reflectance_percent": 0}, "interband_ε2": {"0.5 eV": 1.2, "0.75 eV": 0.36, "1 eV": 0.2, "1.25 eV": 0.16, "1.5 eV": 0.13, "2 eV": 0.1, "3 eV": 0.49, "5 eV": 1.4}, "plasmonic_quality_−ε1/ε2_at_633_nm": 3.6, "colour_CIELAB": {"L*": 62, "a*": 48, "b*": 73, "C*": 88}, "sunlight_absorbed_by_an_opaque_piece_percent": 36, "daylight_through_a_10_nm_film_percent": 97, "width_of_hyperbolic_range_eV": 0.0, "absorption_of_a_small_sphere_in_water_um2_per_um3": {"400 to 700 nm": 11, "700 to 1350 nm": 52}, "mean_interband_ε2_from_800_to_2500_nm": 0.31}, "ground_state": {"method": "r²SCAN", "program": "dft", "energy_above_hull_meV_per_atom": 0, "magnetic_order": "none"}, "notes_on_the_results": {"notes": ["The free electrons' plasma energy is 4.65 eV (4.7 along a, 4.7 along b and 4.6 along c). With the transitions between bands, the lowest plasmon lies at 2.22 eV, where the mean ε₁ rises through zero and ε₂, with the free electrons' part, is 0.27. By axis, the lowest plasmons are: 2.21 eV along a, 2.26 eV along b and 2.20 eV along c.", "Up to 8 eV, the mean ε₂ of the transitions between bands has local peaks of 0.75 at 3.2 eV and 6.7 at 6.2 eV. It is already over 1 at 0.3 eV, the lowest energy that is looked at, so no onset is given. But it falls under 1 higher up. Counting only energies below 5 eV, it stays there longest from 0.53 eV, and that stretch ends at 4.94 eV. It stays under 1 from the plasmon up to 4.94 eV, which is a clear window of 2.72 eV.", "At 633 nm, depending on the polarisation, it reflects 75% along a, 80% along b and 74% along c, a contrast of 6 points.", "Between 0.5 and 5 eV, a small sphere of it in water absorbs with its most prominent peak at 1.68 eV, where its cross-section for each volume is 280 μm² per μm³ and ε is −3.5 + 0.58i for the polarisation that absorbs most. The sphere's plasmon needs ε₁ near −3.5 and a small ε₂.", "From 2.20 eV to 2.26 eV, ε₁ is negative for one polarisation and positive for another. But to count as hyperbolic it has to be larger in size than ε₂ in both, and no such range is 0.05 eV wide. Within that stretch it comes nearest at 2.23 eV, where ε is 0.10 + 0.28i along a, −0.15 + 0.26i along b and 0.15 + 0.26i along c."]}, "run_times": {"this_property": ["r²SCAN single point with independent-particle optics (20 atoms, 240 k-points, 123 empty bands): 37 min on 16 vCPUs (AMD EPYC)."]}}